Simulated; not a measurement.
{"formula": "Ca3Si4", "space_group": "P6_3/m", "property": "band gap under pressure", "method": {"name": "r²SCAN, from cells of slightly less and more volume with the shape and atoms relaxed, at 0 K", "program": "dft", "known_error": "In our tests of r²SCAN on nine mostly stiff crystals without moments, the gap's dE/d ln V was on average 1.0 eV from the measured one and its dE/dP 7 meV per GPa, though a soft crystal's error per GPa can be many times that."}, "caution": "Some of these results are doubtful; see the notes after them.", "structure": {"cell": {"a": 8.529, "c": 14.89}, "sites": [["Ca", "2a", 0, 0, 0.25], ["Ca", "2b", 0, 0, 0], ["Ca", "2c", "1/3", "2/3", 0.25], ["Ca", "12i", 0.0939, 0.4215, 0.5972], ["Si", "2d", "2/3", "1/3", 0.25], ["Si", "4f", "1/3", "2/3", 0.0579], ["Si", "6h", 0.3824, 0.0562, 0.25], ["Si", "12i", 0.0911, 0.3548, 0.1105]], "relaxed_in": "r²SCAN", "starting_structure": "a calculated one from the Materials Project"}, "values": {"gap_slope_with_pressure_meV_per_GPa": -3.4, "gap_slope_with_log_volume_eV": 0.21, "least_direct_gap_slope_with_log_volume_eV": 0.1, "hydrostatic_bulk_modulus_GPa": 60.9}, "ground_state": {"method": "r²SCAN", "program": "dft", "energy_above_hull_meV_per_atom": 0, "band_gap_eV": 0.47, "magnetic_order": "none"}, "notes_on_the_results": {"notes": ["With 2% less and more volume (steps of 0.02 in ln V), and the shape and atoms relaxed, the pressure changes by +1.27 and −1.17 GPa, which is a bulk modulus of 60.9 GPa. Each 1% of volume changes a by 0.32% and c by 0.35%.", "The r²SCAN gap changes by −4 meV when squeezed and by +4 meV when stretched, so dE/d ln V is 0.21 eV and dE/dP is −3.4 meV per GPa.", "The least direct gap changes by −2 meV when squeezed and by +2 meV when stretched, so its dE/d ln V is 0.10 eV and its dE/dP is −1.6 meV per GPa.", "A slope of under 1 eV in the volume is within the method's error, so even its sign is unsure.", "The remaining notes are on the crystal's structure and ground state.", "Learned potentials relaxed some other structures of this formula and put them higher, and DFT didn't calculate them, so one may still be lower.", "In r²SCAN, a gap as narrow as this crystal's is often half the real one, or less."]}, "run_times": {"this_property": ["r²SCAN relaxation in a fixed cell, 5 runs (42 atoms, 75 k-points): from 23 s to 49 s (both of those: 4 steps) on 16 vCPUs, summing to 2.9 min.", "r²SCAN single point with band energies, 3 runs (42 atoms, 48 k-points, bands at 19 k-points): 47 to 56 s each on 16 vCPUs (Intel Xeon), summing to 2.6 min.", "Together these used 88 vCPU-minutes."]}}